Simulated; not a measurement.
{"formula": "Pd2CuZn9", "space_group": "P-1", "property": "Bader charges", "method": {"name": "r²SCAN, with Bader's analysis of the density", "program": "our DFT code", "known_error": "In our tests on over 100 crystals, our DFT code's and VASP's mean charges of an element differed by 0.01 e in the median, and by about 0.3 e at most, in perchlorates, where our DFT code's match a calculation with all the electrons."}, "notes": ["Sites are numbered by element in the order of the structure's list, and are given only where an element's atoms differ by 0.05 e or more.", "A Bader charge is not an oxidation state: in a salt it's usually smaller, and in an alloy it also counts how the atoms share the space.", "Our own script averages the atoms' charges, and gives any maximum of the density on a bond between two like atoms of a non-metal or metalloid to those atoms.", "Electrons between the atoms, as in an electride, count as an atom's unless the density has a maximum there."], "caution": "The crystal's structure or ground state is in some doubt; see the notes after the results.", "values": {"mean_charges_e": {"Pd": -0.56, "Cu": -0.11, "Zn": 0.14}, "charges_of_unlike_sites_e": {"Zn1": 0.13, "Zn2": 0.14, "Zn3": 0.21, "Zn4": 0.06, "Zn5": 0.14}, "mean_basin_volumes_Å3": {"Pd": 16.9, "Cu": 13.1, "Zn": 13.3}}, "structure": {"cell": {"a": 4.753, "b": 6.128, "c": 5.789, "alpha": 84.09, "beta": 84.9, "gamma": 83.37}, "sites": [["Pd", "2i", 0.2515, 0.5941, 0.8965], ["Cu", "1a", 0, 0, 0], ["Zn", "1h", 0.5, 0.5, 0.5], ["Zn", "2i", 0.0059, 0.6708, 0.3206], ["Zn", "2i", 0.2448, 0.2536, 0.2416], ["Zn", "2i", 0.2495, 0.9252, 0.5842], ["Zn", "2i", 0.4985, 0.8308, 0.1606]], "relaxed_in": "r²SCAN", "starting_structure": "a calculated one from the Alexandria database"}, "ground_state": {"method": "r²SCAN", "program": "our DFT code", "energy_above_hull_meV_per_atom": 76, "magnetic_order": "none"}, "notes_on_the_results": {"notes": ["The remaining notes are on the crystal's structure and ground state.", "Started from a learned potential's guess instead, DFT relaxes the crystal into another form, with space group P-1 and 13.75 Å³ per atom, which is 14 meV per atom lower, and which the energy above the hull doesn't count."]}, "run_times": {"this_property": ["Our DFT code, r²SCAN single point with Bader charges (12 atoms, 560 k-points): 48 s on 16 vCPUs (Intel Xeon)."]}}